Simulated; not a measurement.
{"property": "hyperfine couplings of a paramagnetic defect, as ESR and ENDOR would see them", "host": "monoclinic HfO₂", "formula": "HfO2", "defect": "Sn on a site of Hf next to an interstitial Li", "symbol": "Sn_Hf–Li_i", "charge": 0, "spin_S": "1/2", "method": "Every coupling is calculated by DFT, and not measured, in the plane-wave PAW program VASP 6.6.1 (a patched build), with the tensors as in Szász, Hornos, Marsman and Gali (Phys. Rev. B 88, 075202). Each is under its method's name: the screened hybrid HSE06; DD-PBE0, an unscreened hybrid with a share of 1/ε∞ = 0.22 of exact exchange (with ε∞ from r²SCAN in our DFT code); the meta-GGA r²SCAN; or the GGA PBEsol. With less exact exchange a trapped carrier tends to spread further. The cell has 144 sites, on r²SCAN's lattice from our DFT code, with the Γ point alone, a cutoff of 435 eV and the PAW files Hf_sv, Li_sv_GW, O and Sn_d_GW. The starting structure and the spin came from an earlier search over sites, shapes and spins, in r²SCAN and HSE06 in our DFT code. HSE06 relaxed it at that spin, aiming at forces under 0.05 eV/Å. Each method was then made self-consistent at that one structure and spin, from HSE06's orbitals. The contact term includes VASP's perturbative term for the core's polarisation at O, which VASP finds with a GGA's potential in every method. It leaves out the frozen core's polarisation at Hf and Sn. No quadrupole coupling is given for Hf, as the field gradient there depends too much on the PAW file or on spin–orbit coupling. The calculation is scalar-relativistic, with no spin–orbit coupling, and so has no g shift and no orbital term. It has no vibrations either. Nuclear spins, moments and abundances are from EasySpin's table, after Stone (IAEA INDC(NDS)-0658 and 0650).", "lab_check": "For nuclei other than transition-metal guests' own, the method passed its check against 73 measured couplings of 45 centres: HSE06's median error in a coupling's size was 7%, with 65 within 30%. DD-PBE0's was 7%, r²SCAN's 10% and PBEsol's 19%. HSE06's median error in 16 measured quadrupole couplings' sizes was 8%, and 58 of 71 centres had the point group of their source's model. Signs weren't checked, and many of the measured values were read from abstracts or from others' tables. Another 8 measured centres have no finished calculation.", "known_error": "In tests in HSE06 on a few centres, the largest coupling of the atom with the most spin changed by up to 7% in a cell twice as large (5 centres, in SiC, AlN, Si₃N₄ and HfO₂), by up to 3% with a higher cutoff and finer grids (9 centres), and by under 1% when relaxed further (10). In the first two of those tests, weaker couplings changed by up to 11% and 6%. All of those were at the Γ point. For five more centres in smaller cells of InGaZnO₄, In₂O₃ and ZnO, three of them at a mean-value point, the higher cutoff and finer grids changed none by over 4%. In narrower gaps the spin reaches further, and the errors are larger: for Se⁺ in Si, in PBEsol, 512 sites on a mesh changed the nearest Si's coupling by about 20%, and a weaker one by over a factor of two. Each PAW file was tested on a few small radicals or free ions, against all-electron X2C in PySCF in the same functional, with the coupling's operator by our own code. Each isotope below has VASP's error in a for the worst test with s-like spin, and for the worst with pure p or d spin, whose a comes from polarisation alone, where there was such a test. Those errors are percentages of the all-electron HSE06 value, and a positive one lies on the side away from zero. With p or d spin, much of r²SCAN's and PBEsol's difference from HSE06 in a is this error in the core's treatment, so b and the atoms' spins compare the functionals more fairly. The field gradients weren't tested in that way. Quadrupole couplings of B, Zn, Ga, Ge and In may be somewhat off. Searching 61 defects again, with three times the random moves, found a lower state at 7 of their 183 stable charges (4%).", "definitions": "Couplings are for H = S·A·I, with the state's whole spin S, and include the sign of the isotope's magnetic moment. The isotropic part a is the contact term. The axial part b is half of the dipolar principal value of largest size, so an axial tensor has a + 2b along its axis and a − b across it. At g = 2, 28.0 MHz splits a line by 1 mT. Vzz is the electric field gradient's principal value of largest size, and η is |Vxx − Vyy|/|Vzz|. In the methods other than HSE06, b and Vzz are from the principal values whose axes lie nearest to HSE06's. An atom's spin is the net spin, in electrons, of all the space that is nearer to it than to any other atom, so a vacancy's is shared among its neighbours. The parts by angular momentum are those within its PAW sphere, which misses much of a diffuse orbital and can take in some of a neighbour's. Places are in Å from the defect's middle. They and the axes are in the Cartesian frame of the primitive cell below. A small v is a vacancy.", "notes": ["In the search this charge was never the lowest, at any Fermi level in the gap, so it would be seen only out of equilibrium, as after light or irradiation.", "The quadrupole coupling of Li may be somewhat too large. "], "structure_in_HSE06": {"in_words": "One Li lies between the sites, with 5 O at 1.84 to 2.22 Å, 1 Sn at 2.40 Å and 2 Hf at 2.66 to 2.82 Å. One Sn lies on a 7-fold site of Hf, with 7 O at 2.05 to 2.60 Å and 1 Li at 2.40 Å. Those two atoms are 2.40 Å apart.", "atoms_as_element_x_y_z_spin": ["Li 0.59 0.26 -1.02 0.02", "Sn -0.59 -0.26 1.02 0.39", "O 1.60 1.68 -1.59 0.00", "O 1.04 -0.80 -2.53 0.00", "O 0.22 -0.91 2.78 0.03", "O -1.19 1.29 -0.79 0.09", "O 1.26 0.84 1.02 0.07", "O -2.21 -1.43 1.85 0.07", "O 0.64 -1.72 -0.03 0.08", "O -1.69 1.37 2.01 0.06", "O -1.78 -1.38 -1.01 0.05", "Hf 2.88 0.21 -2.36 0.00", "Hf -0.14 2.84 -1.90 0.01", "O -0.74 1.33 -3.32 0.00", "Hf -0.14 -2.41 -1.87 0.01"]}, "spin_on_all_atoms_by_element": {"HSE06": {"Hf": 0.07, "Li": 0.02, "O": 0.51, "Sn": 0.39}, "DD-PBE0": {"Hf": 0.07, "Li": 0.02, "O": 0.52, "Sn": 0.39}, "r²SCAN": {"Hf": 0.09, "Li": 0.02, "O": 0.51, "Sn": 0.38}, "PBEsol": {"Hf": 0.1, "Li": 0.02, "O": 0.53, "Sn": 0.34}}, "isotopes": {"¹¹⁹Sn": {"I": "1/2", "γ/2π_MHz/T": -15.966, "natural_abundance_percent": 8.59, "tests_on_radicals": {"with s-like spin": {"all_electron_a_in_HSE06_MHz": -4108, "VASP's_error_percent": {"HSE06": -2, "r²SCAN": -3, "PBEsol": 4}}, "with pure p spin": {"all_electron_a_in_HSE06_MHz": -1134, "VASP's_error_percent": {"HSE06": -9, "r²SCAN": -22, "PBEsol": 8}}, "VASP's_error_in_b_in_HSE06_percent": 0}}, "⁷Li": {"I": "3/2", "γ/2π_MHz/T": 16.548, "Q_barn": -0.04, "natural_abundance_percent": 92.41, "tests_on_radicals": {"with s-like spin": {"all_electron_a_in_HSE06_MHz": 385, "VASP's_error_percent": {"HSE06": -5, "r²SCAN": -7, "PBEsol": -4}}}}, "¹⁷O": {"I": "5/2", "γ/2π_MHz/T": -5.774, "Q_barn": -0.0256, "natural_abundance_percent": 0.038, "tests_on_radicals": {"with s-like spin": {"all_electron_a_in_HSE06_MHz": -275, "VASP's_error_percent": {"HSE06": 3, "r²SCAN": 15, "PBEsol": 6}}, "with pure p spin": {"all_electron_a_in_HSE06_MHz": -58.8, "VASP's_error_percent": {"HSE06": 5, "r²SCAN": 69, "PBEsol": 19}}, "VASP's_error_in_b_in_HSE06_percent": 2}}, "¹⁷⁷Hf": {"I": "7/2", "γ/2π_MHz/T": 1.728, "Q_barn": 3.37, "natural_abundance_percent": 18.6, "tests_on_radicals": {"with pure d spin": "none", "with s-like spin": {"all_electron_a_in_HSE06_MHz": 511, "VASP's_error_percent": {"HSE06": 10, "r²SCAN": 10, "PBEsol": 12}}, "VASP's_error_in_b_in_HSE06_percent": -7}}}, "about_the_shells": "No symmetry was imposed on the runs. The approximate point group has those of the crystal's operations that keep the nearby atoms within 0.07 Å (0.2 Å in a flexible network, if its bonds match), and the main spins and their couplings within 15%, in HSE06 or on a mesh if one was run. Spins and tensors are averaged over it, since the supercell and its k-point often have less symmetry than the defect. Where they split like nuclei by more than that, the group found is too low. A shell is the nuclei of one element that lie about as far from the defect's middle and whose principal values match within about 5% of the largest, by symmetry or by chance. Its values are their mean, and its place, neighbours and axis are those of one of them. Only the defect's own atoms, those with the most spin and the most strongly coupled are given, and none that lies nearly as close to the defect's image in the next cell. The values are for one frozen structure, whose spin can be gathered on fewer atoms than ESR finds. A real centre that hops or tunnels between like distortions shows their average, and one on another of the host's sites may differ.", "approximate_point_group": "C1", "shells": [{"nucleus": "¹¹⁹Sn", "count": 1, "role": "the defect's own and the one with the most spin in HSE06", "place_Å": "-0.59 -0.26 1.02", "neighbours": "6 O at 2.05 to 2.45 Å and 1 Li at 2.40 Å", "spin_on_each_atom": {"HSE06": 0.394, "DD-PBE0": 0.389, "r²SCAN": 0.381, "PBEsol": 0.343}, "spin_in_its_sphere_in_HSE06": {"s": 0.498, "p": 0.058, "d": -0.003, "f": 0.001}, "isotropic_a_MHz": {"HSE06": -24330, "DD-PBE0": -24141, "r²SCAN": -25425, "PBEsol": -21926}, "axial_b_MHz": {"HSE06": -110, "DD-PBE0": -107, "r²SCAN": -106, "PBEsol": -83.1}, "principal_values_in_HSE06_MHz": [-24550, -24221, -24220], "axis_of_b_in_HSE06": "0.46 -0.20 0.87"}, {"nucleus": "⁷Li", "count": 1, "role": "the defect's own", "place_Å": "0.59 0.26 -1.02", "from_the_nearest_atom_with_the_most_spin_Å": 2.4, "neighbours": "5 O at 1.84 to 2.22 Å, 1 Sn at 2.40 Å and 2 Hf at 2.66 to 2.82 Å", "spin_on_each_atom": {"HSE06": 0.024, "DD-PBE0": 0.024, "r²SCAN": 0.024, "PBEsol": 0.021}, "spin_in_its_sphere_in_HSE06": {"s": 0.001, "p": 0.002}, "isotropic_a_MHz": {"HSE06": 6.99, "DD-PBE0": 6.94, "PBEsol": 5.71}, "axial_b_MHz": {"HSE06": 1.86, "DD-PBE0": 1.83, "r²SCAN": 1.84, "PBEsol": 1.58}, "principal_values_in_HSE06_MHz": [10.7, 5.3, 4.96], "axis_of_b_in_HSE06": "-0.61 -0.21 0.76", "quadrupole_coupling_eQVzz/h_MHz": {"HSE06": 0.18, "DD-PBE0": 0.18, "r²SCAN": 0.18, "PBEsol": 0.17}}, {"nucleus": "¹⁷O", "count": 1, "place_Å": "-1.19 1.29 -0.79", "from_the_nearest_atom_with_the_most_spin_Å": 2.45, "neighbours": "1 Li at 2.07 Å, 3 Hf at 2.17 to 2.20 Å and 1 Sn at 2.45 Å", "spin_on_each_atom": {"HSE06": 0.088, "DD-PBE0": 0.088, "r²SCAN": 0.087, "PBEsol": 0.084}, "spin_in_its_sphere_in_HSE06": {"s": 0.01, "p": 0.055}, "isotropic_a_MHz": {"HSE06": -92.8, "DD-PBE0": -91.3, "r²SCAN": -93.7, "PBEsol": -76.0}, "core's_part_of_a_in_HSE06_MHz": 8.12, "axial_b_MHz": {"HSE06": -11.3, "DD-PBE0": -11.4, "r²SCAN": -11.3, "PBEsol": -10.5}, "principal_values_in_HSE06_MHz": [-116, -81.6, -81.3], "axis_of_b_in_HSE06": "0.24 -0.65 0.72", "quadrupole_coupling_eQVzz/h_MHz": {"HSE06": 0.66, "DD-PBE0": 0.66, "r²SCAN": 0.64, "PBEsol": 0.66}, "η_in_HSE06": 0.54}, {"nucleus": "¹⁷O", "count": 1, "place_Å": "0.64 -1.72 -0.03", "from_the_nearest_atom_with_the_most_spin_Å": 2.18, "neighbours": "2 Hf at 2.03 to 2.12 Å, 1 Sn at 2.18 Å and 1 Li at 2.21 Å", "spin_on_each_atom": {"HSE06": 0.079, "DD-PBE0": 0.079, "r²SCAN": 0.076, "PBEsol": 0.077}, "spin_in_its_sphere_in_HSE06": {"s": 0.01, "p": 0.057}, "isotropic_a_MHz": {"HSE06": -91.0, "DD-PBE0": -89.9, "r²SCAN": -90.1, "PBEsol": -78.1}, "core's_part_of_a_in_HSE06_MHz": 8.3, "axial_b_MHz": {"HSE06": -11.6, "DD-PBE0": -11.6, "r²SCAN": -11.2, "PBEsol": -10.7}, "principal_values_in_HSE06_MHz": [-114, -79.6, -79.1], "axis_of_b_in_HSE06": "-0.58 0.72 0.38", "quadrupole_coupling_eQVzz/h_MHz": {"HSE06": -2.42, "DD-PBE0": -2.41, "r²SCAN": -2.34, "PBEsol": -2.42}, "η_in_HSE06": 0.39}, {"nucleus": "¹⁷O", "count": 1, "place_Å": "1.26 0.84 1.02", "from_the_nearest_atom_with_the_most_spin_Å": 2.14, "neighbours": "2 Hf at 2.03 to 2.13 Å, 1 Sn at 2.14 Å and 1 Li at 2.22 Å", "spin_on_each_atom": {"HSE06": 0.067, "DD-PBE0": 0.067, "r²SCAN": 0.066, "PBEsol": 0.068}, "spin_in_its_sphere_in_HSE06": {"s": 0.008, "p": 0.05}, "isotropic_a_MHz": {"HSE06": -69.1, "DD-PBE0": -68.4, "r²SCAN": -68.9, "PBEsol": -61.2}, "core's_part_of_a_in_HSE06_MHz": 7.65, "axial_b_MHz": {"HSE06": -10.3, "DD-PBE0": -10.4, "r²SCAN": -10.2, "PBEsol": -10.0}, "principal_values_in_HSE06_MHz": [-89.7, -58.8, -58.7], "axis_of_b_in_HSE06": "0.91 0.35 0.23", "quadrupole_coupling_eQVzz/h_MHz": {"HSE06": 1.91, "DD-PBE0": 1.87, "r²SCAN": 1.73, "PBEsol": 1.74}, "η_in_HSE06": 0.96}, {"nucleus": "¹⁷O", "count": 1, "place_Å": "-1.69 1.37 2.01", "from_the_nearest_atom_with_the_most_spin_Å": 2.2, "neighbours": "3 Hf at 2.11 to 2.24 Å and 1 Sn at 2.20 Å", "spin_on_each_atom": {"HSE06": 0.061, "DD-PBE0": 0.061, "r²SCAN": 0.059, "PBEsol": 0.06}, "spin_in_its_sphere_in_HSE06": {"s": 0.007, "p": 0.037}, "isotropic_a_MHz": {"HSE06": -68.4, "DD-PBE0": -67.8, "r²SCAN": -66.9, "PBEsol": -60.2}, "core's_part_of_a_in_HSE06_MHz": 5.38, "axial_b_MHz": {"HSE06": -7.87, "DD-PBE0": -7.9, "r²SCAN": -7.52, "PBEsol": -7.19}, "principal_values_in_HSE06_MHz": [-84.1, -60.7, -60.4], "axis_of_b_in_HSE06": "-0.44 0.72 0.53", "quadrupole_coupling_eQVzz/h_MHz": {"HSE06": -1.76, "DD-PBE0": -1.77, "r²SCAN": -1.8, "PBEsol": -1.86}, "η_in_HSE06": 0.27}, {"nucleus": "¹⁷O", "count": 1, "place_Å": "-2.21 -1.43 1.85", "from_the_nearest_atom_with_the_most_spin_Å": 2.17, "neighbours": "3 Hf at 2.15 to 2.23 Å and 1 Sn at 2.17 Å", "spin_on_each_atom": {"HSE06": 0.073, "DD-PBE0": 0.073, "r²SCAN": 0.07, "PBEsol": 0.071}, "spin_in_its_sphere_in_HSE06": {"s": 0.007, "p": 0.049}, "isotropic_a_MHz": {"HSE06": -58.9, "DD-PBE0": -58.2, "r²SCAN": -58.9, "PBEsol": -49.6}, "core's_part_of_a_in_HSE06_MHz": 7.85, "axial_b_MHz": {"HSE06": -10.5, "DD-PBE0": -10.5, "r²SCAN": -9.98, "PBEsol": -9.44}, "principal_values_in_HSE06_MHz": [-79.9, -48.5, -48.2], "axis_of_b_in_HSE06": "0.60 0.53 -0.60", "quadrupole_coupling_eQVzz/h_MHz": {"HSE06": -1.29, "DD-PBE0": -1.31, "r²SCAN": -1.41, "PBEsol": -1.43}, "η_in_HSE06": 0.57}, {"nucleus": "¹⁷⁷Hf", "count": 1, "place_Å": "2.33 -2.81 0.29", "from_the_nearest_atom_with_the_most_spin_Å": 3.94, "neighbours": "7 O at 2.03 to 2.27 Å", "spin_on_each_atom": {"HSE06": 0.012, "DD-PBE0": 0.012, "r²SCAN": 0.013, "PBEsol": 0.014}, "spin_in_its_sphere_in_HSE06": {"d": 0.013}, "isotropic_a_MHz": {"HSE06": 10.4, "DD-PBE0": 10.6, "r²SCAN": 8.85, "PBEsol": 10.1}, "axial_b_MHz": {"HSE06": 0.8, "DD-PBE0": 0.81, "r²SCAN": 0.7, "PBEsol": 0.82}, "principal_values_in_HSE06_MHz": [12.0, 9.91, 9.27], "axis_of_b_in_HSE06": "0.80 -0.44 0.41"}], "agreement_between_methods": {"about": "Each is against HSE06. The overlap is 1 − Σ|s − s′|/Σ(|s| + |s′|) over all atoms, and is 1 where their spins are the same. The counts and the mean are over the shells above that have a principal value of 5 MHz or more in HSE06, and the mean is of the changes' sizes, in the principal value whose axis lies nearest to that of HSE06's largest. DD-PBE0 has nearly HSE06's share of exact exchange in this host, so their agreement is little test.", "DD-PBE0": {"overlap_of_the_atoms'_spins": 0.99, "shells_with_the_same_sign_of_a": "8 of 8", "same_strongest_shell": true, "mean_change_in_the_largest_principal_value_percent": 1}, "r²SCAN": {"overlap_of_the_atoms'_spins": 0.98, "shells_with_the_same_sign_of_a": "7 of 7", "same_strongest_shell": true, "mean_change_in_the_largest_principal_value_percent": 4}, "PBEsol": {"overlap_of_the_atoms'_spins": 0.94, "shells_with_the_same_sign_of_a": "8 of 8", "same_strongest_shell": true, "mean_change_in_the_largest_principal_value_percent": 12}}, "host_crystal": {"space_group": "P2_1/c", "primitive_cell_Å": ["5.1136 0.0000 -0.0068", "0.0000 5.1816 0.0000", "-0.8647 0.0000 5.2237"], "supercell_matrix": [[-1, 2, -1], [1, 2, 1], [2, -1, -1]], "nearest_image_Å": 12.4}, "run_times": ["a rough start in PBEsol or PBEsol+U, an HSE06 relaxation, and the couplings in HSE06 and then in the three other methods, in VASP (145 atoms): 11,853 s on 16 vCPUs (Intel Xeon)."]}